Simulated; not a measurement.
{"formula": "C18H14CuN8O8S2", "space_group": "P-1", "property": "magnetic ground state among collinear orders", "method": {"name": "r²SCAN+rVV10", "program": "dft", "known_error": "On insulators without a U in our tests, it told rightly whether a magnet has a net moment or is an antiferromagnet in 124 of 135, missed measured ordered moments by 0.4 μB on average, and gave an order to 9 of 22 that really have none. Its competing phases and elements may have used any of our builds. Put on one zero, their energies agreed within 0.13 meV per atom in nine of ten, but about one magnetic run in fifty ended in another state."}, "notes": ["The moments are spins alone, and a site's is that within a sphere whose radius is about 0.4 of its atom's shortest bond.", "A label such as O2 counts that element's sites, in the structure's order.", "r²SCAN binds monovalent Cu in oxides too weakly against divalent Cu and the metal, by about 0.1 eV for each Cu atom in our test against measurement. So it makes Cu₂O unstable against CuO and Cu, though the real one is stable.", "Without a U, the gap in r²SCAN+rVV10 of a compound with moments on an open d shell can be several times too narrow."], "caution": "Some of these results are doubtful; see the notes after them.", "structure": {"cell": {"a": 6.318, "b": 7.949, "c": 10.889, "alpha": 72.01, "beta": 85.49, "gamma": 83.35}, "sites": [["Cu", "1a", 0, 0, 0], ["C", "2i", 0.0832, 0.4719, 0.6945], ["C", "2i", 0.1067, 0.453, 0.354], ["C", "2i", 0.1079, 0.748, 0.5151], ["C", "2i", 0.1892, 0.3043, 0.0324], ["C", "2i", 0.3344, 0.0159, 0.7286], ["C", "2i", 0.3329, 0.3733, 0.09], ["C", "2i", 0.3488, 0.829, 0.1391], ["C", "2i", 0.3529, 0.0232, 0.1247], ["C", "2i", 0.4959, 0.0949, 0.1813], ["O", "2i", 0.1463, 0.0187, 0.7735], ["O", "2i", 0.1931, 0.7938, 0.0848], ["O", "2i", 0.3987, 0.0866, 0.6137], ["O", "2i", 0.489, 0.7194, 0.1976], ["N", "2i", 0.0918, 0.2968, 0.4537], ["N", "2i", 0.1587, 0.8901, 0.4206], ["N", "2i", 0.2018, 0.1308, 0.0509], ["N", "2i", 0.4854, 0.27, 0.163], ["H", "2i", 0.0509, 0.9434, 0.3495], ["H", "2i", 0.0653, 0.3853, 0.9714], ["H", "2i", 0.1186, 0.3479, 0.7684], ["H", "2i", 0.2181, 0.2212, 0.5082], ["H", "2i", 0.2605, 0.5025, 0.3227], ["H", "2i", 0.3177, 0.9094, 0.4033], ["H", "2i", 0.3228, 0.5148, 0.0777], ["S", "2i", 0.2877, 0.5964, 0.6136]], "relaxed_in": "r²SCAN+rVV10", "starting_structure": "a measured one from the Crystallography Open Database"}, "values": {"magnetic_order": "ferromagnetic", "kind_of_order_is_decided_in_this_method": false, "net_moment_μB_per_formula_unit": 1.0, "magnetisation_T": 0.023, "site_moments_μB": {"Cu": 0.66, "O2": 0.06, "N3": 0.05}, "list_of_orders": [{"order": "spins opposed in all of the Cu–Cu pairs at 6.32 Å, all at 7.95 Å and none at 10.89 Å", "energy_meV_per_magnetic_atom": -0.2}, {"order": "spins opposed in all of the Cu–Cu pairs at 6.32 Å, all at 7.95 Å and all at 10.89 Å", "energy_meV_per_magnetic_atom": -0.2}, {"order": "spins opposed in none of the Cu–Cu pairs at 6.32 Å, all at 7.95 Å and all at 10.89 Å", "energy_meV_per_magnetic_atom": -0.1}, {"order": "spins opposed in none of the Cu–Cu pairs at 6.32 Å, all at 7.95 Å and none at 10.89 Å", "energy_meV_per_magnetic_atom": -0.1}, {"order": "parallel spins", "energy_meV_per_magnetic_atom": 0}]}, "ground_state": {"method": "r²SCAN+rVV10", "program": "dft", "energy_above_hull_meV_per_atom": 223}, "notes_on_the_results": {"notes": ["By their coarse meshes of k-points, the list's energies can be several meV off.", "The lowest orders that were compared lie within 1 meV per magnetic atom of each other, so in this method the crystal would order only below about 10 K, if at all, unless other pairs of spins couple more strongly.", "The magnetic order is undecided, since the lowest states are too close to rank with confidence. One of them has opposed spins and no net moment, and the values are for another.", "No state is clearly lower than this one, of those found from nine collinear starts. The list's distances and energies, per Cu, are from rougher runs with fewer k-points, on the structure relaxed from parallel spins. With the full k-points, and relaxed only where that promised a gain, the best other state lies 0.2 meV per Cu lower. That is so slight that parallel spins are shown by convention. The list leaves out further states, from −0.1 up."]}}